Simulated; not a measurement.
{"formula": "La6ZnGa", "space_group": "I4/mmm", "property": "orbital make-up of the electronic states", "method": {"name": "r²SCAN, with Löwdin's projections of the states", "program": "our DFT code", "known_error": "In our tests on 61 crystals, our DFT code and VASP agreed within 0.05 eV on a centre and 1 point on a share nine times in ten, but another choice of orbitals often changes a share by 10 to 60% of itself, and typically moves a centre by 0.1 eV, or by 0.3 for an early metal's d and 0.7 for a metal's p."}, "notes": ["Our DFT code projects the states on free atoms' orbitals, made orthogonal by Löwdin's method, and our own script averages over energy, so counts and shares are approximate.", "A shell's centre is the mean energy of the middle 80% of its filled states, over all its element's atoms, and its marks are the means around their 10% and 90% points. Its count includes its share of the bonds, so a formally empty shell has one too.", "In our tests against measurement (in arXiv:1505.05245 and arXiv:2007.11150), r²SCAN put the d states of Zn and Cd 1.6 to 3.2 eV too high.", "Energies are from the Fermi level, and states are counted down to −12 eV, or −17 for La 5d, Zn 3d, Ga 4s and Ga 4p. A shell may have gaps between its marks, so its centre is a mean and needn't be a level. Weight in a distant band can pull a mark far out, and the centre too.", "Densities of states are of both spins, and are converged to about 5%, except beside narrow peaks and in dips. Those at the Fermi level are averaged over about 0.1 eV, so beside a steep edge they take in its tail.", "The rest of the states lies in shells that aren't named, such as most elements' outer s, or in no orbital, as between the atoms. Most metals' empty p shells aren't projected on, so their neighbours' counts and shares take in part of that weight.", "The d shell of La is wide enough to take in part of the neighbours' states, so its weight in the filled states and at the Fermi level can be too high.", "The f shell of La is empty in the free atom, so its count is mixed in from other states, and its weight in the filled states and at the Fermi level depends much on the projection.", "The remaining notes are on the crystal's structure and ground state.", "r²SCAN can give a metal moments that are too large, or that the real one lacks, and can choose the wrong order."], "structure": {"cell": {"a": 5.456, "c": 17.526}, "sites": [["La", "4e", 0, 0, 0.2513], ["La", "8g", 0, 0.5, 0.0998], ["Zn", "2a", 0, 0, 0], ["Ga", "2b", 0, 0, 0.5]], "relaxed_in": "r²SCAN", "starting_structure": "a calculated one from the Alexandria database"}, "values": {"filled_shells": {"La 5d": {"electrons_per_atom": 2.3, "centre_eV": -1.1, "lower_mark_eV": -3.1, "upper_mark_eV": -0.3}, "La 4f": {"electrons_per_atom": 0.1, "centre_eV": -0.75, "lower_mark_eV": -2.2, "upper_mark_eV": -0.1}, "Zn 3d": {"electrons_per_atom": 9.9, "centre_eV": -7.24, "lower_mark_eV": -7.3, "upper_mark_eV": -7.2}, "Ga 4s": {"electrons_per_atom": 1.2, "centre_eV": -5.97, "lower_mark_eV": -6.3, "upper_mark_eV": -4.8}, "Ga 4p": {"electrons_per_atom": 2.1, "centre_eV": -1.45, "lower_mark_eV": -2.6, "upper_mark_eV": -0.4}}, "states_at_the_fermi_level_per_eV_per_atom": 0.72, "mean_states_per_eV_per_atom_in_ranges_from_the_fermi_level": {"−1.5 to 0 eV": 1.1, "−0.3 to 0 eV": 0.78, "0 to 0.3 eV": 0.89, "0 to 1.5 eV": 1.37}, "shares_at_the_fermi_level_percent": {"La 5d": 68, "La 4f": 10, "Ga 4p": 10, "the rest": 12}, "states_at_the_fermi_level_per_eV_per_atom_of_its_element": {"La 5d": 0.65, "La 4f": 0.095, "Zn 3d": 0.008, "Ga 4s": 0.015, "Ga 4p": 0.54}}, "ground_state": {"method": "r²SCAN", "program": "our DFT code", "energy_above_hull_meV_per_atom": 11, "magnetic_order": "antiferromagnetic"}, "notes_on_the_results": {"notes": ["Within 1.5 eV of the Fermi level the density of states, per eV and atom and averaged over about 0.1 eV, is highest (2.58) at the upper end of that range. Within 1.5 eV of the Fermi level it is lowest (0.69) at −0.05 eV."]}, "run_times": {"this_property": ["Our DFT code, r²SCAN single point with density of states, 2 runs (16 atoms, 147 k-points, 576-point k-mesh for the density of states, spin-polarised): 70 s to 1.8 min each on 16 vCPUs (AMD EPYC)."]}}